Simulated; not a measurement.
{"formula": "AgBS2O8", "space_group": "P4/ncc", "property": "refractive index and optical absorption", "method": {"name": "r²SCAN by independent particles, moved to HSE06's gap, without excitons, local fields, phonons or spin–orbit coupling", "program": "dft", "known_error": "In our tests on 54 crystals with direct gaps over 1.2 eV, it missed the refractive index measured below the gap by 3% on average, while Abbe numbers were about a quarter too high, and absorption near the edge was often only half the measured."}, "notes": ["The remaining notes are on the crystal's structure and ground state.", "r²SCAN puts Cu's and Ag's filled d levels too high, so such a compound's gap is typically 0.8 to 1.5 eV too narrow, and can close."], "caution": "Some of these results are doubtful; see the notes after them.", "values": {"refractive_index_at_long_wavelengths": 1.67, "electronic_permittivity": 2.77, "refractive_index_at_589_nm": 1.68, "refractive_index_at_589_nm_by_polarisation": {"across c": 1.68, "along c": 1.66}, "birefringence_at_long_wavelengths": 0.02, "birefringence_at_589_nm": 0.02, "abbe_number": 79, "onset_of_direct_absorption_at_1_per_μm_eV": 6.47, "onset_above_band_gap_eV": 0.69, "onset_of_direct_absorption_at_10_per_μm_eV": 8.3, "direct_absorption_at_589_nm_per_μm": 0, "efficiency_of_an_ideal_solar_cell_0.5_μm_thick_by_direct_absorption_percent": 0.0}, "structure": {"origin_choice": 2, "cell": {"a": 8.68, "c": 7.298}, "sites": [["Ag", "4c", 0.25, 0.25, 0.0749], ["B", "4b", 0.75, 0.25, 0], ["S", "8f", 0.0875, 0.9125, 0.25], ["O", "16g", 0.0616, 0.115, 0.8277], ["O", "16g", 0.1122, 0.7176, 0.8908]], "relaxed_in": "r²SCAN", "starting_structure": "a calculated one from the Open Quantum Materials Database"}, "ground_state": {"method": "r²SCAN", "program": "dft", "energy_above_hull_meV_per_atom": 0, "magnetic_order": "none"}, "notes_on_the_results": {"notes": ["Every transition is moved up by 1.54 eV, which makes the least direct gap 5.80 eV, as in HSE06. The band gap in HSE06 is 5.78 eV, and without phonons nothing is absorbed between the two.", "The transition across r²SCAN's least direct gap, at Γ, is forbidden or nearly so: its Kane energy 2|p|²/m is under 0.01 eV. The first transition at that point whose mean Kane energy is 1 eV or more lies 2.30 eV higher.", "Direct absorption that is under 1 per μm, but can still matter in a thick piece, begins at the least direct gap of 5.80 eV.", "Some polarisation reaches 1 per μm at 6.38 eV, and at 6.51 eV all of them do, a spread of 0.13 eV. By axis, it is first reached at 6.51 eV across c and 6.38 eV along c.", "Up to 13 eV, the mean ε₂, smoothed by 0.1 eV, has a peak of 5.1 at 12.5 eV.", "Spin–orbit coupling, which is left out, narrows the least direct gap by 0.15 eV, and may move the onsets by as much.", "The onsets share the error of HSE06's gap. In our tests on crystals other than halides to which it gave 4 to 6 eV, HSE06 missed 14 measured band gaps by 0.4 eV on average, nearly always too narrow, and 28 edges of absorption by as much, either way."]}, "run_times": {"this_property": ["HSE06 single point with band energies (48 atoms, 3×3×3 k-mesh, bands at 8 k-points): 39 s on 32 vCPUs (AMD EPYC).", "r²SCAN single point with independent-particle optics (48 atoms, 36 k-points, 290 bands, k·p interpolation between the k-points): 2.3 min on 4 vCPUs (AMD EPYC).", "r²SCAN single point with independent-particle optics (48 atoms, 36 k-points, 1 k-point for the optics, 76 empty bands): 43 s on 4 vCPUs (AMD EPYC).", "Together these used 33 vCPU-minutes."]}}